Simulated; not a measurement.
{"formula": "K3PbMg2Cl9", "space_group": "P-3m1", "property": "spin–orbit splittings at the band edges", "method": {"name": "r²SCAN with spin–orbit coupling", "program": "dft", "known_error": "In our tests on 11 semiconductors with no atom heavier than tellurium, r²SCAN's split-off energies were typically 5% under the measured ones (in Carrier and Wei, arXiv:cond-mat/0403409), while its gaps are usually too narrow, and its spin splittings have had only one test against measurement (Sakano et al., arXiv:1205.3005)."}, "notes": ["The bands, and so the gap, were made self-consistent with spin–orbit coupling, with no atom moved.", "The crystal has an inversion, which with time reversal keeps every level twofold, so no band's spins are split.", "The remaining notes are on the crystal's structure and ground state.", "Without spin–orbit coupling, the gap in r²SCAN+rVV10 of a halide of Tl or Pb is typically about 10% too narrow.", "With spin–orbit coupling a gap in r²SCAN+rVV10 is usually too narrow, so it needn't be nearer the real one than the gap without."], "values": {"r²SCAN_gap_without_the_coupling_eV": 4.76, "r²SCAN_gap_with_the_coupling_eV": 3.87, "valence_top_at": "K", "conduction_bottom_at": "A", "valence_spin_splitting_meV": 0, "valence_spin_splitting_coefficient_α_eV_Å": 0, "conduction_split_off_energy_eV": 1.35, "conduction_spin_splitting_meV": 0, "conduction_spin_splitting_coefficient_α_eV_Å": 0}, "structure": {"cell": {"a": 7.147, "c": 9.363}, "sites": [["K", "1a", 0, 0, 0], ["K", "2d", "1/3", "2/3", 0.2774], ["Pb", "1b", 0, 0, 0.5], ["Mg", "2d", "1/3", "2/3", 0.8454], ["Cl", "3e", 0.5, 0, 0], ["Cl", "6i", 0.1709, 0.8291, 0.6976]], "relaxed_in": "r²SCAN+rVV10", "starting_structure": "a calculated one from the Alexandria database"}, "ground_state": {"method": "r²SCAN+rVV10", "program": "dft", "energy_above_hull_meV_per_atom": 69, "magnetic_order": "none"}, "notes_on_the_results": {"notes": ["Without the coupling, the conduction edge at A has three levels within 203 meV. With it, the second pair of levels there lies 1.25 eV higher than the first, and the third 1.47 eV higher. That fits one threefold level which the crystal field has split, with a split-off energy of 1.35 eV, though the levels' orbitals weren't examined.", "Without the coupling, the valence edge isn't a threefold level that lies clear of the other bands, so it gets no split-off energy."]}, "run_times": {"this_property": ["r²SCAN single point, 2 runs (15 atoms): 10 s (108 k-points) and 17 s (36 k-points) on 4 vCPUs.", "r²SCAN single point with band energies, 2 runs (15 atoms, 36 k-points): 21 s (bands at 11 k-points) and 38 s (bands at 25 k-points) on 4 vCPUs (Intel Xeon).", "r²SCAN+SOC single point with band energies (15 atoms, 36 k-points, with a search for the band edges over many further k-points): 19 s on 16 vCPUs (Intel Xeon).", "Together these used 11 vCPU-minutes."]}}